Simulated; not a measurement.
{"material": "amorphous SiO₂/largely crystalline HfO₂ with an oxide layer of 50% Yb and 50% Zr, at 3.6×10¹⁴ cations/cm²", "family": "thinner and thicker dipole layers between amorphous silica and largely crystalline hafnia", "design": {"dopant": "Zr", "codopant": "Yb", "share": 50, "cations": 4}, "added_cations_1e14_per_cm2": {"Yb": 1.81, "Zr": 1.81}, "method": "Learned potentials made this structure. NEP89 quenched the two films, and PET-MAD relaxed them, and then, with every mass set to 25 u, melted the middle of the stack at 5000 K, held it at 3200 K for 4.5 ps, cooled it to 1400 K in 9 ps and then to 100 K, and relaxed it. r²SCAN in VASP at 420 eV (PAW, Γ point, dipole correction) then relaxed it for up to 12 steps, towards 0.12 eV/Å. Atoms tagged 0 stayed where the potentials put them, and those tagged 2 moved as one body. A threshold shift is the vacuum step of a blank, which is the same stack with a layer of HfO₂, less this stack's. The learned potential is poor for open 4f shells, so it melted Lu in place of Yb, and only the DFT relaxation tells the two apart. There Yb is trivalent, with its 4f electrons held in the core, so their levels are left out of the gap. Our DFT code has no PAW file of Eu, Gd or Yb with 4f in the core, so VASP calculated these cells. The undoped ones are our DFT code's. The blank's layer has as many cations as this one. What HSE06 adds to the blank is taken from a blank with eight. No cell was tested for whether bonds still join the silica to the hafnia.", "check_against_measurements": "At this dose the method failed its check. With La, Al and Y, mean shifts from the blank were 0.165 V off, where predicting no shift gives 0.166, though the three came out in the measured order. From the stack with no layer, which wasn't the check's zero, they were 0.05 V off. The measured values were interpolated or scaled from other doses, and the other elements and quantities are unchecked at this one. No measured shift was compared for Yb. No measured shift was compared for Zr.", "limits": "There is no silicon channel, gate metal or fixed charge, and the layer was put at the interface by hand. The potentials have no explicit long-range electrostatics. PET-MAD's energies favour large dipoles more than r²SCAN's do, so it probably exaggerates differences between layers. The slab's free faces can set its gap. The melt's height is fixed by an assumed volume for each oxide, which the added thickness mostly repeats.", "note": "This is one small glass. Its step scatters from glass to glass by 0.6 to 1.2 V, depending on the layer, so only the mean of many is a prediction. A state's shares are of its weight inside VASP's PAW spheres, and another division would give other shares.", "zero_of_the_shifts": "The blank only adds HfO₂ to HfO₂, which should shift nothing, yet its vacuum step lies 0.21 ± 0.05 V from that of the stack with no layer, for an unknown cause. So the zero of these shifts is unsure by about that much, and those from the blank were mostly more negative than the measured ones. This layer's mean shift is negative from the blank and positive from the stack with no layer, so the calculation doesn't show which way it moves a threshold.", "threshold_shift_of_all_cells_V": {"mean": -0.121, "standard_error": 0.069, "cells": 128, "mean_from_the_stack_with_no_layer": 0.092}, "r2SCAN": {"vacuum_step_hafnia_less_silica_eV": -1.07, "slab_gap_eV": 4.238, "highest_filled_state_shares": {"O": 0.95, "Si": 0.0, "Hf": 0.01, "Zr": 0.01, "Yb": 0.04}, "lowest_empty_state_shares": {"O": 0.15, "Si": 0.0, "Hf": 0.85, "Zr": 0.0, "Yb": 0.0}, "threshold_shift_V": 0.15, "largest_force_left_eV_per_angstrom": 0.1, "dopants": {"Yb": {"effective_coordination_number": 4.63, "oxygen_bond_angstrom": 2.155, "share_of_its_oxygens_on_Si": 0.82, "share_of_its_oxygens_on_Hf": 0.36}, "Zr": {"effective_coordination_number": 4.89, "oxygen_bond_angstrom": 2.061, "share_of_its_oxygens_on_Si": 0.4, "share_of_its_oxygens_on_Hf": 0.6}}, "Si_O_Si_bridges": 42, "oxygens_on_one_Si": 12, "O_O_bonds": 0}, "structure_from_the_learned_potentials": {"cell_angstrom": [10.5, 10.5, 28.0], "elements": "O Si O Si O O O O O O Si O Si O O O O Si O Si O O O Si O O Si O O O O Si Si Si O O Si O Si O O O O O O O Si Si Si O Si O Si Si O Si O O O O Si O Si Si O O O O O O Si O O Hf O O Hf Hf Hf Hf O Hf O O Hf O Hf Hf Hf Hf O Hf O O O Hf O O Hf Hf O O O O O O O O O O O Hf Hf O O O O O Hf O Hf Hf O Hf Hf O O O Hf O O O O O O O Hf O O O O O O O O O Zr O Zr O Yb O Yb O O", "tags": "01110011101001001010010001100110000011100011000111010000011110111111101121121222211212222111122112211222212212121121222121121112222112111112121111111111111", "positions_angstrom": [[3.092, 1.121, 7.711], [1.642, 10.418, 11.502], [5.276, 5.883, 9.992], [6.9, 10.476, 10.73], [2.183, 6.984, 5.92], [3.866, 6.94, 7.96], [1.916, 2.45, 9.438], [0.153, 6.842, 10.683], [2.747, 5.222, 10.104], [9.058, 6.115, 8.629], [4.672, 0.433, 12.458], [5.565, 9.463, 7.553], [1.804, 0.98, 8.676], [1.351, 8.87, 12.03], [3.583, 2.873, 5.897], [0.832, 9.074, 6.558], [9.47, 2.663, 10.626], [8.568, 6.41, 7.119], [1.804, 10.386, 9.88], [7.041, 9.083, 8.114], [3.903, 4.361, 8.194], [1.746, 7.55, 15.174], [1.005, 6.893, 8.232], [4.42, 4.039, 6.68], [9.868, 6.897, 6.229], [7.099, 6.649, 11.771], [9.644, 3.758, 14.697], [9.535, 0.22, 5.55], [8.294, 2.97, 8.18], [1.243, 3.594, 11.605], [5.296, 0.116, 11.007], [8.001, 0.454, 6.083], [0.483, 0.132, 6.285], [3.167, 1.306, 6.106], [6.786, 10.088, 5.345], [8.024, 4.979, 6.496], [0.47, 7.453, 12.13], [9.33, 6.672, 16.916], [4.326, 5.802, 15.178], [7.524, 7.674, 7.361], [7.779, 2.079, 5.904], [0.487, 0.898, 7.732], [7.087, 9.203, 9.704], [1.621, 6.422, 17.357], [7.997, 10.326, 7.612], [5.934, 3.531, 6.886], [3.774, 6.914, 6.316], [8.073, 2.86, 9.81], [1.705, 3.935, 10.069], [3.042, 0.141, 12.304], [7.532, 3.424, 6.828], [5.82, 4.444, 12.333], [3.947, 5.738, 9.067], [5.308, 9.598, 5.956], [4.627, 8.132, 5.604], [0.841, 7.464, 6.708], [4.285, 0.281, 5.538], [7.326, 1.434, 10.144], [7.623, 9.936, 12.074], [0.558, 1.028, 11.97], [10.494, 2.577, 11.865], [4.343, 5.45, 5.852], [0.035, 6.111, 9.254], [6.376, 5.314, 11.127], [7.349, 4.235, 10.285], [9.627, 7.774, 12.908], [0.438, 4.561, 9.284], [1.455, 6.457, 12.991], [9.738, 3.077, 13.214], [1.712, 0.873, 5.474], [1.456, 6.028, 14.604], [2.76, 5.122, 15.109], [3.569, 3.107, 20.648], [8.12, 8.385, 16.943], [4.077, 2.938, 17.538], [8.769, 8.353, 22.603], [2.693, 8.215, 17.14], [10.066, 3.102, 22.231], [2.155, 8.355, 21.13], [4.818, 3.103, 22.232], [6.29, 10.103, 20.84], [8.282, 1.352, 16.655], [6.494, 1.345, 19.111], [8.818, 6.602, 20.645], [0.196, 10.122, 18.458], [8.769, 1.355, 22.602], [10.066, 6.602, 22.23], [10.067, 10.102, 22.232], [7.403, 1.353, 21.127], [2.914, 4.71, 17.506], [6.689, 10.029, 17.001], [5.762, 3.217, 18.646], [4.339, 0.389, 17.565], [8.818, 10.102, 20.645], [3.52, 8.356, 22.606], [8.059, 5.054, 17.07], [8.187, 4.45, 14.999], [3.52, 4.859, 22.607], [2.154, 4.856, 21.131], [5.538, 6.669, 18.571], [3.89, 9.045, 15.712], [0.71, 4.853, 22.653], [3.52, 1.356, 22.605], [8.77, 4.854, 22.604], [1.041, 6.605, 20.842], [1.609, 8.383, 18.984], [8.82, 3.103, 20.644], [5.963, 8.352, 22.651], [4.11, 6.418, 16.734], [6.291, 3.102, 20.842], [4.508, 4.961, 18.797], [4.817, 10.102, 22.232], [2.707, 1.418, 17.06], [9.624, 8.413, 18.605], [5.962, 1.352, 22.654], [7.682, 8.332, 14.958], [1.04, 3.103, 20.844], [1.041, 10.105, 20.843], [7.404, 4.853, 21.127], [9.626, 1.485, 18.391], [2.153, 1.354, 21.131], [0.099, 6.639, 18.605], [5.116, 1.754, 13.184], [7.403, 8.353, 21.128], [5.626, 9.989, 18.74], [3.506, 1.261, 15.279], [6.775, 6.624, 17.006], [3.569, 10.104, 20.647], [4.817, 6.602, 22.231], [6.29, 6.602, 20.84], [3.569, 6.606, 20.647], [1.714, 4.722, 19.126], [9.32, 10.082, 16.769], [0.712, 8.353, 22.655], [9.657, 2.525, 15.762], [1.62, 10.072, 17.021], [0.338, 3.057, 18.752], [9.687, 4.684, 18.337], [1.668, 1.336, 19.022], [0.712, 1.352, 22.655], [7.257, 3.105, 17.293], [5.962, 4.852, 22.653], [4.362, 8.32, 18.442], [6.936, 8.333, 18.988], [7.005, 4.944, 18.986], [6.869, 1.442, 15.209], [5.166, 0.218, 15.428], [1.528, 3.163, 17.104], [7.698, 8.144, 13.001], [4.464, 6.846, 13.994], [3.231, 8.486, 13.812], [5.3, 4.563, 15.35], [6.273, 3.345, 14.002], [0.238, 4.976, 14.848], [5.063, 9.713, 13.513]]}, "structure_after_r2SCAN": {"cell_angstrom": [10.5, 10.5, 28.0], "elements": "O Si O Si O O O O O O Si O Si O O O O Si O Si O O O Si O O Si O O O O Si Si Si O O Si O Si O O O O O O O Si Si Si O Si O Si Si O Si O O O O Si O Si Si O O O O O O Si O O Hf O O Hf Hf Hf Hf O Hf O O Hf O Hf Hf Hf Hf O Hf O O O Hf O O Hf Hf O O O O O O O O O O O Hf Hf O O O O O Hf O Hf Hf O Hf Hf O O O Hf O O O O O O O Hf O O O O O O O O O Zr O Zr O Yb O Yb O O", "tags": "01110011101001001010010001100110000011100011000111010000011110111111101121121222211212222111122112211222212212121121222121121112222112111112121111111111111", "positions_angstrom": [[3.092, 1.121, 7.711], [1.506, 10.357, 11.436], [5.278, 5.912, 9.95], [6.826, 10.522, 10.678], [2.183, 6.984, 5.92], [3.866, 6.94, 7.96], [1.926, 2.43, 9.465], [0.018, 6.882, 10.624], [2.76, 5.2, 10.124], [9.058, 6.115, 8.629], [4.54, 0.338, 12.316], [5.565, 9.463, 7.553], [1.804, 0.98, 8.676], [1.18, 8.832, 11.993], [3.583, 2.873, 5.897], [0.832, 9.074, 6.558], [9.423, 2.654, 10.612], [8.568, 6.41, 7.119], [1.728, 10.335, 9.827], [7.041, 9.083, 8.114], [3.903, 4.361, 8.194], [1.48, 7.527, 14.983], [1.005, 6.893, 8.232], [4.42, 4.039, 6.68], [9.868, 6.897, 6.229], [6.975, 6.618, 11.782], [9.375, 3.706, 14.642], [9.535, 0.22, 5.55], [8.294, 2.97, 8.18], [1.19, 3.552, 11.62], [5.198, 0.101, 10.869], [8.001, 0.454, 6.083], [0.483, 0.132, 6.285], [3.167, 1.306, 6.106], [6.786, 10.088, 5.345], [8.024, 4.979, 6.496], [0.251, 7.448, 12.088], [8.904, 6.645, 16.712], [4.031, 5.746, 15.042], [7.524, 7.674, 7.361], [7.779, 2.079, 5.904], [0.487, 0.898, 7.732], [7.093, 9.218, 9.704], [1.225, 6.408, 17.118], [7.997, 10.326, 7.612], [5.934, 3.531, 6.886], [3.774, 6.914, 6.316], [8.038, 2.878, 9.797], [1.705, 3.916, 10.104], [2.93, 0.01, 12.182], [7.532, 3.424, 6.828], [5.66, 4.364, 12.214], [3.947, 5.738, 9.067], [5.308, 9.598, 5.956], [4.627, 8.132, 5.604], [0.841, 7.464, 6.708], [4.285, 0.281, 5.538], [7.228, 1.484, 10.108], [7.493, 10.048, 12.066], [0.464, 0.981, 11.929], [10.43, 2.541, 11.859], [4.343, 5.45, 5.852], [0.03, 6.098, 9.235], [6.309, 5.289, 11.098], [7.336, 4.26, 10.272], [9.416, 7.817, 12.846], [0.455, 4.557, 9.299], [1.173, 6.354, 12.88], [9.649, 2.969, 13.214], [1.712, 0.873, 5.474], [1.161, 5.98, 14.496], [2.465, 5.057, 14.975], [2.979, 3.087, 20.383], [7.724, 8.356, 16.821], [3.649, 2.932, 17.28], [8.18, 8.333, 22.337], [2.29, 8.22, 16.909], [9.477, 3.082, 21.965], [1.565, 8.335, 20.864], [4.229, 3.083, 21.967], [5.7, 10.083, 20.575], [7.83, 1.312, 16.593], [6.083, 1.328, 18.818], [8.229, 6.582, 20.379], [-0.219, 10.086, 18.238], [8.179, 1.335, 22.337], [9.476, 6.582, 21.965], [9.478, 10.082, 21.966], [6.814, 1.333, 20.862], [2.482, 4.687, 17.308], [6.277, 9.992, 16.791], [5.307, 3.211, 18.384], [3.926, 0.41, 17.333], [8.229, 10.081, 20.38], [2.931, 8.336, 22.34], [7.61, 5.042, 16.842], [7.892, 4.4, 14.798], [2.93, 4.839, 22.341], [1.564, 4.836, 20.866], [5.086, 6.641, 18.33], [3.547, 9.033, 15.51], [0.121, 4.833, 22.387], [2.93, 1.336, 22.34], [8.18, 4.834, 22.338], [0.452, 6.585, 20.576], [1.164, 8.361, 18.731], [8.23, 3.083, 20.379], [5.373, 8.332, 22.385], [3.739, 6.4, 16.563], [5.702, 3.082, 20.576], [4.043, 4.934, 18.603], [4.228, 10.082, 21.966], [2.287, 1.397, 16.804], [9.207, 8.37, 18.417], [5.372, 1.332, 22.388], [7.388, 8.306, 14.841], [0.451, 3.083, 20.578], [0.451, 10.085, 20.577], [6.815, 4.833, 20.862], [9.169, 1.43, 18.281], [1.564, 1.334, 20.866], [-0.318, 6.585, 18.348], [4.872, 1.663, 13.095], [6.814, 8.333, 20.862], [5.176, 9.962, 18.485], [3.08, 1.218, 15.039], [6.367, 6.633, 16.802], [2.979, 10.084, 20.382], [4.228, 6.582, 21.965], [5.7, 6.582, 20.575], [2.98, 6.586, 20.381], [1.191, 4.715, 18.865], [8.905, 10.069, 16.623], [0.122, 8.333, 22.389], [9.267, 2.529, 15.774], [1.224, 10.049, 16.798], [-0.127, 3.022, 18.444], [9.217, 4.65, 18.095], [1.198, 1.318, 18.758], [0.122, 1.332, 22.389], [6.82, 3.116, 17.073], [5.372, 4.832, 22.387], [3.928, 8.318, 18.221], [6.47, 8.31, 18.759], [6.513, 4.94, 18.73], [6.529, 1.417, 15.081], [4.79, 0.23, 15.242], [1.136, 3.142, 16.864], [7.48, 8.2, 12.92], [4.19, 6.748, 13.83], [3.027, 8.412, 13.604], [5.049, 4.546, 15.264], [6.009, 3.293, 13.92], [-0.068, 4.959, 14.802], [4.918, 9.609, 13.365]]}, "run_times": ["melt and quench of 2 cells with the learned potential PET-MAD, 64 runs (155 atoms): 2,494 to 3,785 s each on 4 vCPUs (AMD EPYC, Intel Xeon).", "r²SCAN relaxation in VASP, 128 runs (155 atoms): 905 to 5,719 s each on 16 vCPUs (AMD EPYC, Intel Xeon).", "HSE06 single point in VASP, 4 runs (155 atoms): 1,157 to 1,692 s each on 16 vCPUs (AMD EPYC, Intel Xeon)."]}